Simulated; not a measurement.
{"formula": "BaSiO3", "space_group": "C2/c", "property": "surface energy and band edges", "of": {"face": "(1 0 -1)", "termination": "O, with Ba at 1.01 Å beneath it as cut"}, "method": {"name": "r²SCAN on a slab, with HSE06 for the band edges that are marked so", "program": "dft", "known_error": "In our tests on ten faces, ionisation energies were on average 0.4 eV off in HSE06 and 0.8 in r²SCAN, and up to 1.1 and 1.7 too low (MgO), and seven faces' affinities 0.3 and 0.4 eV off on average, and up to 0.9 and 1.2; the surface energy is untested."}, "notes": ["The band edges are the crystal's own, and leave out the face's states in the gap.", "The cut isn't flat, but goes round some atoms.", "The cut breaks 15.5 Ba–O (2.70 to 2.89 Å) bonds per nm², for the two new faces together.", "The slab is bare and stoichiometric. A learned potential (PET-OMat) chose its cut and starting positions, from which r²SCAN relaxed it, with its middle held. A reconstruction may have been missed.", "The remaining notes are on the crystal's structure and ground state.", "The gap in r²SCAN is typically 20 to 30% too narrow, by our tests."], "values": {"surface_energy_J_per_m2": 0.58, "ionisation_energy_eV": 6.62, "electron_affinity_eV": 1.43, "ionisation_energy_hse06_eV": 7.41, "electron_affinity_hse06_eV": 1.13, "gap_at_face_eV": 4.58, "filled_surface_states_above_valence_top_eV": 0.62, "tensile_surface_stress_averaged_over_directions_N_per_m": 0.5, "outer_atoms_move_out_from_slab_middle_A": {"O": -0.12}}, "structure": {"cell": {"a": 12.977, "b": 7.513, "c": 11.343, "beta": 111.82}, "sites": [["Ba", "4c", 0.25, 0.25, 0], ["Ba", "8f", 0.0879, 0.2376, 0.4991], ["Si", "4e", 0, 0.8208, 0.25], ["Si", "8f", 0.1188, 0.463, 0.2466], ["O", "4e", 0, 0.3796, 0.25], ["O", "8f", 0.0448, 0.0763, 0.8826], ["O", "8f", 0.101, 0.316, 0.748], ["O", "8f", 0.125, 0.4121, 0.1128], ["O", "8f", 0.2145, 0.4122, 0.379]], "relaxed_in": "r²SCAN", "starting_structure": "a calculated one from the Alexandria database", "slab": {"atoms": 150, "thickness_A": 24.9, "surface_cell": {"a": 7.51, "b": 13.7, "gamma": 90.0}}}, "ground_state": {"method": "r²SCAN", "program": "dft", "energy_above_hull_meV_per_atom": 0, "magnetic_order": "none"}, "run_times": {"this_property": ["The learned potential PET-OMat, first guess at the structure, which DFT may not use (30 atoms): 20 s on 4 vCPUs (AMD EPYC).", "The learned potential PET-OMat, screening and relaxations of candidate slabs, 3 runs (at most 128 atoms): from 4.4 min (1 face) to 17 min (13 faces) on 16 vCPUs (AMD EPYC), summing to 27 min.", "r²SCAN relaxation in a fixed cell, 6 runs (cell with vacuum): from 48 s (60 atoms, 6 k-points, 5 steps) to 4.1 min (180 atoms, 4 k-points, 6 steps) on 16 vCPUs, summing to 13 min.", "r²SCAN single point, 10 runs: from 23 s (90 atoms, 2 k-points, cell with vacuum) to 3.7 min (180 atoms, 4 k-points, cell with vacuum) on 16 vCPUs, summing to 13 min.", "r²SCAN single point, 2 runs (30 atoms): 32 s (30 k-points) and 42 s (24 k-points) on 4 vCPUs (Intel Xeon).", "r²SCAN single point with band energies, 3 runs (cell with vacuum): from 3.0 min (90 atoms, 6 k-points, bands at 17 k-points) to 11 min (180 atoms, 4 k-points, bands at 14 k-points) on 16 vCPUs (Intel Xeon), summing to 19 min.", "r²SCAN single point with band energies (30 atoms, 15 k-points, bands at 1 k-point): 27 s on 4 vCPUs (Intel Xeon).", "HSE06 single point with band energies (30 atoms, 15 k-points, bands at 1 k-point): 51 s on 16 vCPUs (Intel Xeon).", "HSE06 single point, 3 runs (cell with vacuum): from 92 s (90 atoms, 2 k-points) to 4.8 min (120 atoms, 2 k-points) on 16 vCPUs (Intel Xeon), summing to 8.5 min.", "Together these used 22 vCPU-hours.", "These runs were for 3 cuts of its faces together."]}}